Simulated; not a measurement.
{"material": "amorphous SiO₂/largely crystalline HfO₂ with an oxide layer of Pa, at 3.6×10¹⁴ cations/cm²", "family": "thinner and thicker dipole layers between amorphous silica and largely crystalline hafnia", "design": {"dopant": "Pa", "codopant": null, "share": 50, "cations": 4}, "added_cations_1e14_per_cm2": {"Pa": 3.63}, "method": "Learned potentials made this structure. NEP89 quenched the two films, and PET-MAD relaxed them, and then, with every mass set to 25 u, melted the middle of the stack at 5000 K, held it at 3200 K for 4.5 ps, cooled it to 1400 K in 9 ps and then to 100 K, and relaxed it. r²SCAN at 500 eV (PAW, Γ point, dipole correction) then relaxed it for up to 12 steps, towards 0.12 eV/Å. Atoms tagged 0 stayed where the potentials put them, and those tagged 2 moved as one body. The undoped stacks' and crystalline oxides' values were calculated beforehand in the DFT code, with the same PAW files. A threshold shift is the vacuum step of a blank, which is the same stack with a layer of HfO₂, less this stack's. The blank's layer has as many cations as this one. What HSE06 adds to the blank is taken from a blank with eight. No cell was tested for whether bonds still join the silica to the hafnia.", "check_against_measurements": "At this dose the method failed its check. With La, Al and Y, mean shifts from the blank were 0.165 V off, where predicting no shift gives 0.166, though the three came out in the measured order. From the stack with no layer, which wasn't the check's zero, they were 0.05 V off. The measured values were interpolated or scaled from other doses, and the other elements and quantities are unchecked at this one. No measured shift was compared for Pa.", "limits": "There is no silicon channel, gate metal or fixed charge, and the layer was put at the interface by hand. The potentials have no explicit long-range electrostatics. PET-MAD's energies favour large dipoles more than r²SCAN's do, so it probably exaggerates differences between layers. The slab's free faces can set its gap. The melt's height is fixed by an assumed volume for each oxide, which the added thickness mostly repeats.", "note": "This is one small glass. Its step scatters from glass to glass by 0.6 to 1.2 V, depending on the layer, so only the mean of many is a prediction. A state's shares are as the DFT code divides it among the atoms, and another division would give other shares.", "zero_of_the_shifts": "The blank only adds HfO₂ to HfO₂, which should shift nothing, yet its vacuum step lies 0.21 ± 0.05 V from that of the stack with no layer, for an unknown cause. So the zero of these shifts is unsure by about that much, and those from the blank were mostly more negative than the measured ones.", "threshold_shift_of_all_cells_V": {"mean": -0.233, "standard_error": 0.067, "cells": 126, "mean_from_the_stack_with_no_layer": -0.027}, "r2SCAN": {"vacuum_step_hafnia_less_silica_eV": -0.372, "slab_gap_eV": 2.633, "highest_filled_state_shares": {"O": 0.95, "Si": 0.0, "Hf": 0.04, "Pa": 0.0}, "lowest_empty_state_shares": {"O": 0.09, "Si": 0.0, "Hf": 0.0, "Pa": 0.91}, "threshold_shift_V": -1.494, "largest_force_left_eV_per_angstrom": 0.557, "dopants": {"Pa": {"effective_coordination_number": 4.84, "oxygen_bond_angstrom": 2.157, "share_of_its_oxygens_on_Si": 0.35, "share_of_its_oxygens_on_Hf": 0.65}}, "Si_O_Si_bridges": 41, "oxygens_on_one_Si": 13, "O_O_bonds": 0}, "structure_from_the_learned_potentials": {"cell_angstrom": [10.5, 10.5, 28.0], "elements": "O Si O O Si Si O O O O O Si O Si O Si O O Si O O O O Si Si O Si O Si O Si O O O Si Si O O Si O O O Si O Si O Si Si Si O O O Si Si O O O Si O O O O O O O Si O O O O O O O O O Hf Hf O O O O O O O O Hf O O O O O O O Hf O O O O O O Hf Hf O O O O Hf O Hf Hf O O O Hf Hf O O O O Hf O O O Hf O Hf O O O Hf Hf Hf O Hf O Hf O Hf Hf Hf Hf O O Hf O O O O O Pa O O O Pa O O Pa Pa", "tags": "10000011001001100010110110111100101010111001000100110000111000100000101021221112222212211222121221111221111112211112122111212222222222111122111111111111111111", "positions_angstrom": [[8.42, 9.353, 9.565], [5.124, 1.172, 6.157], [5.323, 3.706, 8.495], [8.865, 1.651, 5.86], [7.66, 2.62, 6.379], [10.136, 1.412, 6.83], [7.845, 1.891, 12.409], [2.817, 0.397, 10.511], [8.237, 4.099, 6.127], [4.528, 6.225, 8.501], [5.233, 7.019, 13.92], [8.641, 9.618, 7.987], [7.549, 8.554, 5.136], [4.947, 1.5, 14.159], [6.364, 1.411, 15.024], [0.167, 6.698, 8.521], [8.772, 8.165, 7.285], [3.753, 8.69, 8.962], [2.677, 9.843, 9.296], [9.89, 0.076, 7.708], [1.2, 5.036, 11.759], [5.288, 1.598, 12.581], [0.75, 8.021, 7.725], [1.862, 8.077, 11.304], [1.484, 1.252, 11.063], [2.434, 0.303, 8.021], [7.223, 8.881, 10.574], [7.713, 7.914, 11.771], [2.798, 5.209, 11.272], [3.268, 4.539, 9.889], [5.025, 7.752, 8.546], [9.002, 6.321, 5.317], [6.229, 1.953, 10.222], [10.246, 2.674, 7.859], [1.281, 4.781, 17.862], [6.013, 2.256, 8.692], [0.071, 1.49, 19.216], [3.163, 4.462, 7.098], [0.136, 2.631, 9.518], [10.095, 3.755, 14.48], [6.62, 10.182, 11.309], [3.552, 1.296, 5.777], [1.809, 5.321, 6.796], [2.472, 7.258, 18.178], [9.44, 5.14, 6.345], [1.423, 5.681, 8.349], [2.34, 0.419, 6.411], [10.206, 5.23, 11.038], [8.935, 7.883, 5.676], [7.305, 10.165, 7.262], [1.48, 8.913, 10.002], [9.557, 6.773, 14.352], [4.047, 4.688, 8.49], [1.264, 8.144, 6.176], [5.156, 1.198, 7.795], [0.493, 4.634, 6.075], [6.141, 8.045, 9.681], [6.558, 1.272, 11.646], [10.47, 1.138, 10.258], [9.471, 5.82, 7.823], [0.996, 1.225, 6.005], [10.416, 8.448, 5.272], [3.065, 8.66, 15.607], [2.024, 6.709, 5.929], [6.22, 2.295, 5.667], [6.49, 9.203, 6.214], [7.465, 2.416, 7.983], [5.609, 8.139, 7.07], [10.402, 6.67, 10.15], [2.268, 9.375, 5.889], [9.882, 3.962, 10.075], [5.518, 10.246, 5.48], [4.299, 5.047, 22.815], [8.017, 1.563, 18.87], [6.784, 10.295, 21.047], [8.259, 3.296, 22.434], [9.096, 6.929, 18.792], [4.991, 8.576, 19.16], [5.139, 10.39, 17.019], [1.534, 3.292, 21.048], [4.302, 8.544, 22.811], [6.781, 3.297, 21.051], [9.506, 3.304, 20.847], [4.302, 1.546, 22.812], [3.895, 4.83, 12.372], [5.669, 5.047, 21.342], [4.259, 10.298, 20.854], [7.821, 10.205, 17.022], [5.442, 1.481, 19.168], [1.534, 6.792, 21.05], [1.859, 1.54, 22.862], [9.554, 1.548, 22.8], [0.564, 3.324, 17.479], [0.42, 5.043, 21.333], [8.343, 2.645, 16.61], [7.113, 8.547, 22.862], [1.858, 5.04, 22.863], [7.337, 8.398, 14.871], [5.504, 3.107, 17.106], [2.289, 9.967, 17.981], [1.958, 10.21, 14.262], [0.424, 8.542, 21.331], [4.255, 6.798, 20.856], [5.283, 5.082, 19.24], [4.094, 0.102, 14.292], [9.03, 5.414, 12.1], [4.092, 10.401, 18.74], [4.2, 2.879, 14.576], [9.217, 3.225, 18.62], [0.424, 1.542, 21.33], [7.114, 1.545, 22.861], [9.585, 7.758, 17.003], [1.441, 0.955, 12.633], [9.066, 9.297, 15.683], [1.307, 1.288, 17.516], [1.859, 8.544, 22.862], [0.592, 9.009, 15.239], [6.783, 6.795, 21.052], [1.536, 10.293, 21.045], [4.366, 3.331, 18.662], [5.044, 6.925, 16.713], [1.697, 8.62, 12.734], [9.552, 5.048, 22.807], [6.639, 1.448, 17.279], [9.554, 8.544, 22.802], [8.26, 6.794, 22.435], [4.254, 3.301, 20.856], [9.507, 6.797, 20.846], [7.112, 5.045, 22.865], [3.004, 3.292, 22.44], [8.26, 10.294, 22.432], [5.671, 1.545, 21.34], [9.51, 10.296, 20.846], [3.006, 10.292, 22.438], [0.148, 8.476, 19.184], [1.152, 8.426, 17.266], [10.339, 10.284, 17.259], [4.285, 6.772, 18.614], [3.006, 6.792, 22.44], [5.672, 8.546, 21.34], [9.014, 10.191, 18.804], [9.191, 0.531, 14.595], [0.418, 5.182, 19.184], [0.498, 5.45, 14.725], [2.511, 5.458, 14.548], [1.671, 1.111, 15.585], [2.996, 1.8, 18.486], [0.8, 5.77, 16.645], [2.889, 4.627, 18.016], [5.076, 8.654, 15.492], [7.98, 8.479, 19.162], [6.753, 4.752, 14.171], [1.643, 2.702, 10.24], [8.42, 2.404, 14.452], [8.394, 5.017, 18.572], [2.809, 6.847, 11.019], [7.658, 6.615, 13.435], [4.513, 4.983, 14.432]]}, "structure_after_r2SCAN": {"cell_angstrom": [10.5, 10.5, 28.0], "elements": "O Si O O Si Si O O O O O Si O Si O Si O O Si O O O O Si Si O Si O Si O Si O O O Si Si O O Si O O O Si O Si O Si Si Si O O O Si Si O O O Si O O O O O O O Si O O O O O O O O O Hf Hf O O O O O O O O Hf O O O O O O O Hf O O O O O O Hf Hf O O O O Hf O Hf Hf O O O Hf Hf O O O O Hf O O O Hf O Hf O O O Hf Hf Hf O Hf O Hf O Hf Hf Hf Hf O O Hf O O O O O Pa O O O Pa O O Pa Pa", "tags": "10000011001001100010110110111100101010111001000100110000111000100000101021221112222212211222121221111221111112211112122111212222222222111122111111111111111111", "positions_angstrom": [[8.433, 9.314, 9.563], [5.124, 1.172, 6.157], [5.323, 3.706, 8.495], [8.865, 1.651, 5.86], [7.66, 2.62, 6.379], [10.136, 1.412, 6.83], [7.578, 1.938, 12.353], [2.749, 0.388, 10.491], [8.237, 4.099, 6.127], [4.528, 6.225, 8.501], [5.037, 6.803, 13.852], [8.641, 9.618, 7.987], [7.549, 8.554, 5.136], [4.517, 1.368, 13.903], [5.882, 1.336, 14.836], [0.167, 6.698, 8.521], [8.772, 8.165, 7.285], [3.753, 8.69, 8.962], [2.646, 9.811, 9.299], [9.89, 0.076, 7.708], [1.262, 4.91, 11.712], [5.009, 1.381, 12.364], [0.75, 8.021, 7.725], [1.339, 7.836, 11.073], [1.373, 1.182, 10.983], [2.434, 0.303, 8.021], [7.242, 8.802, 10.564], [7.674, 7.714, 11.667], [2.819, 5.264, 11.24], [3.282, 4.523, 9.89], [5.025, 7.752, 8.546], [9.002, 6.321, 5.317], [6.19, 1.837, 10.173], [10.246, 2.674, 7.859], [0.572, 4.625, 17.509], [6.013, 2.256, 8.692], [-0.637, 1.36, 18.938], [3.163, 4.462, 7.098], [0.082, 2.639, 9.503], [9.712, 3.704, 14.369], [6.642, 10.072, 11.352], [3.552, 1.296, 5.777], [1.809, 5.321, 6.796], [1.805, 7.068, 17.904], [9.44, 5.14, 6.345], [1.423, 5.681, 8.349], [2.34, 0.419, 6.411], [10.279, 5.154, 11.108], [8.935, 7.883, 5.676], [7.305, 10.165, 7.262], [1.384, 8.938, 9.905], [8.891, 6.694, 14.454], [4.047, 4.688, 8.49], [1.264, 8.144, 6.176], [5.156, 1.198, 7.795], [0.493, 4.634, 6.075], [6.153, 8.026, 9.646], [6.394, 1.152, 11.599], [10.338, 1.159, 10.202], [9.471, 5.82, 7.823], [0.996, 1.225, 6.005], [10.416, 8.448, 5.272], [2.712, 8.421, 15.012], [2.024, 6.709, 5.929], [6.22, 2.295, 5.667], [6.49, 9.203, 6.214], [7.465, 2.416, 7.983], [5.609, 8.139, 7.07], [10.533, 6.73, 10.213], [2.268, 9.375, 5.889], [9.84, 4.01, 10.052], [5.518, 10.246, 5.48], [3.562, 4.907, 22.536], [7.31, 1.448, 18.626], [6.047, 10.156, 20.768], [7.522, 3.156, 22.155], [8.29, 6.819, 18.551], [4.288, 8.44, 18.872], [4.46, 10.283, 16.765], [0.797, 3.153, 20.769], [3.564, 8.405, 22.532], [6.044, 3.157, 20.772], [8.769, 3.165, 20.568], [3.565, 1.406, 22.533], [3.869, 4.919, 12.384], [4.932, 4.907, 21.062], [3.522, 10.158, 20.575], [7.136, 10.1, 16.732], [4.736, 1.364, 18.873], [0.797, 6.653, 20.771], [1.122, 1.401, 22.583], [8.817, 1.408, 22.521], [-0.122, 3.154, 17.152], [-0.317, 4.903, 21.054], [7.68, 2.604, 16.459], [6.376, 8.407, 22.584], [1.121, 4.901, 22.584], [6.837, 8.426, 14.52], [4.766, 3.014, 16.794], [1.615, 9.769, 17.7], [1.519, 9.94, 14.069], [-0.314, 8.402, 21.052], [3.518, 6.658, 20.577], [4.562, 4.932, 18.958], [3.69, -0.028, 14.066], [9.33, 5.454, 12.337], [3.384, 10.268, 18.476], [3.743, 2.758, 14.195], [8.556, 3.135, 18.38], [-0.313, 1.402, 21.051], [6.377, 1.405, 22.582], [8.837, 7.674, 16.804], [1.212, 0.781, 12.51], [8.536, 9.258, 15.438], [0.634, 1.128, 17.242], [1.122, 8.404, 22.583], [0.094, 8.808, 15.11], [6.046, 6.656, 20.773], [0.799, 10.154, 20.766], [3.63, 3.193, 18.39], [4.441, 6.775, 16.452], [0.969, 8.308, 12.512], [8.815, 4.908, 22.528], [5.951, 1.342, 17.045], [8.817, 8.404, 22.524], [7.523, 6.654, 22.156], [3.517, 3.161, 20.578], [8.77, 6.657, 20.567], [6.375, 4.906, 22.586], [2.267, 3.152, 22.162], [7.523, 10.154, 22.153], [4.934, 1.405, 21.061], [8.773, 10.157, 20.567], [2.269, 10.152, 22.159], [-0.59, 8.32, 18.949], [0.408, 8.216, 17.136], [9.659, 10.153, 17.036], [3.621, 6.64, 18.354], [2.269, 6.652, 22.162], [4.935, 8.406, 21.061], [8.281, 10.088, 18.546], [8.701, 0.547, 14.498], [-0.301, 4.98, 18.852], [0.039, 5.43, 14.314], [2.122, 5.271, 14.449], [1.201, 0.842, 15.373], [2.287, 1.627, 18.26], [0.165, 5.654, 16.298], [2.178, 4.44, 17.685], [4.654, 8.594, 15.275], [7.211, 8.389, 18.905], [6.446, 4.574, 14.11], [1.58, 2.664, 10.204], [7.956, 2.455, 14.387], [7.644, 4.896, 18.336], [2.634, 6.874, 10.959], [7.204, 6.517, 13.395], [4.102, 4.823, 14.52]]}, "run_times": ["melt and quench of 2 cells with the learned potential PET-MAD, 64 runs (158 atoms): 2,570 to 5,644 s each on 4 vCPUs (AMD EPYC, Intel Xeon).", "r²SCAN relaxation, 128 runs (158 atoms): 248 to 4,506 s each on 16 vCPUs (AMD EPYC, Intel Xeon).", "HSE06 single point, 4 runs (158 atoms): 393 to 903 s each on 16 vCPUs (AMD EPYC, Intel Xeon)."]}